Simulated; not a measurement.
{"formula": "Ba2Sc2Ge2O", "space_group": "I4/mmm", "property": "electric field gradients and quadrupole couplings", "method": {"name": "r²SCAN+rVV10", "program": "dft", "known_error": "In our tests on 74 crystals, 83 quadrupole couplings of various elements lay typically 10% from the measured ones, and within 25% four times in five, though small ones can be far off."}, "notes": ["The gradients are for atoms at rest. Vzz is the tensor's principal value of largest size. A coupling is the size of eQVzz/h, for the isotope's tabulated quadrupole moment Q (Stone, IAEA, INDC(NDS)-0833, 2021)."], "caution": "Some of these results are doubtful; see the notes after them.", "values": {"sites": {"Ba": {"Vzz_1e21_V_per_m2": 4.03, "asymmetry": 0.0, "isotope": "137Ba", "quadrupole_coupling_size_MHz": 23.0, "highest_NQR_line_MHz": 11.5}, "Sc": {"Vzz_1e21_V_per_m2": -1.51, "asymmetry": 0.7, "Vzz_axis": "at right angles to c (towards a neighbouring O)", "isotope": "45Sc", "quadrupole_coupling_size_MHz": 8.02, "highest_NQR_line_MHz": 1.63}, "Ge": {"Vzz_1e21_V_per_m2": 0.48, "asymmetry": 0.0, "isotope": "73Ge", "quadrupole_coupling_size_MHz": 2.28, "highest_NQR_line_MHz": 0.381}, "O": {"Vzz_1e21_V_per_m2": -0.67, "asymmetry": 0.0, "isotope": "17O", "quadrupole_coupling_size_MHz": 0.418, "highest_NQR_line_MHz": 0.125}}}, "structure": {"cell": {"a": 4.438, "c": 17.373}, "sites": [["Ba", "4e", 0, 0, 0.1698], ["Sc", "4c", 0, 0.5, 0], ["Ge", "4e", 0, 0, 0.3914], ["O", "2a", 0, 0, 0]], "relaxed_in": "r²SCAN+rVV10", "starting_structure": "a calculated one from the Alexandria database"}, "ground_state": {"method": "r²SCAN+rVV10", "program": "dft", "energy_above_hull_meV_per_atom": 0, "magnetic_order": "none"}, "notes_on_the_results": {"notes": ["At Ba, Ge and O, a coarser mesh of k-points may change the gradient by up to a quarter, or by 0.04 × 10²¹ V/m² where it is small.", "The remaining notes are on the crystal's structure and ground state.", "The ground state's bands, in r²SCAN+rVV10, touch or overlap only slightly, and that functional can close a real gap."]}, "run_times": {"this_property": ["r²SCAN+rVV10 single point with electric field gradients, 2 runs (7 atoms): 11 s (1,125 k-points) and 16 s (2,352 k-points) on 16 vCPUs (AMD EPYC)."]}}